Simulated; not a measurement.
{"formula": "Hf2Rh3Zn2", "space_group": "C2/m", "property": "orbital make-up of the electronic states", "method": {"name": "r²SCAN, with Löwdin's projections of the states", "program": "our DFT code", "known_error": "In our tests on 61 crystals, our DFT code and VASP agreed within 0.05 eV on a centre and 1 point on a share nine times in ten, but another choice of orbitals often changes a share by 10 to 60% of itself, and typically moves a centre by 0.1 eV, or by 0.3 for an early metal's d and 0.7 for a metal's p."}, "notes": ["Our DFT code projects the states on free atoms' orbitals, made orthogonal by Löwdin's method, and our own script averages over energy, so counts and shares are approximate.", "A shell's centre is the mean energy of the middle 80% of its filled states, over all its element's atoms, and its marks are the means around their 10% and 90% points. Its count includes its share of the bonds, so a formally empty shell has one too.", "In our tests against measurement (in arXiv:1505.05245 and arXiv:2007.11150), r²SCAN put the d states of Zn and Cd 1.6 to 3.2 eV too high.", "Energies are from the Fermi level, and states are counted down to −12 eV, or −17 for Hf 5d and Zn 3d. A shell may have gaps between its marks, so its centre is a mean and needn't be a level. Weight in a distant band can pull a mark far out, and the centre too.", "Densities of states are of both spins, and are converged to about 5%, except beside narrow peaks and in dips. Those at the Fermi level are averaged over about 0.1 eV, so beside a steep edge they take in its tail.", "The rest of the states lies in shells that aren't named, such as most elements' outer s, or in no orbital, as between the atoms. Most metals' empty p shells aren't projected on, so their neighbours' counts and shares take in part of that weight.", "These states are calculated without spin–orbit coupling, which would split Hf 5d."], "values": {"filled_shells": {"Hf 5d": {"electrons_per_atom": 3.0, "centre_eV": -2.99, "lower_mark_eV": -5.4, "upper_mark_eV": -0.6}, "Rh 4d": {"electrons_per_atom": 8.4, "centre_eV": -2.88, "lower_mark_eV": -4.6, "upper_mark_eV": -1.4}, "Zn 3d": {"electrons_per_atom": 9.9, "centre_eV": -7.34, "lower_mark_eV": -7.7, "upper_mark_eV": -6.8}}, "states_at_the_fermi_level_per_eV_per_atom": 0.37, "mean_states_per_eV_per_atom_in_ranges_from_the_fermi_level": {"−1.5 to 0 eV": 0.5, "−0.3 to 0 eV": 0.43, "0 to 0.3 eV": 0.31, "0 to 1.5 eV": 0.45}, "shares_at_the_fermi_level_percent": {"Hf 5d": 37, "Rh 4d": 28, "Zn 3d": 1, "the rest": 35}, "states_at_the_fermi_level_per_eV_per_atom_of_its_element": {"Hf 5d": 0.47, "Rh 4d": 0.24, "Zn 3d": 0.009}}, "structure": {"cell": {"a": 7.814, "b": 4.491, "c": 7.398, "beta": 120.21}, "sites": [["Hf", "4i", 0.2533, 0, 0.8342], ["Rh", "2a", 0, 0, 0], ["Rh", "4i", 0.4589, 0, 0.2619], ["Zn", "4i", 0.1942, 0, 0.4001]], "relaxed_in": "r²SCAN", "starting_structure": "a calculated one from the Alexandria database"}, "ground_state": {"method": "r²SCAN", "program": "our DFT code", "energy_above_hull_meV_per_atom": 72, "magnetic_order": "none"}, "notes_on_the_results": {"notes": ["Within 1.5 eV of the Fermi level the density of states, per eV and atom and averaged over about 0.1 eV, is highest (0.72) at +1.30 eV. Within 1.5 eV of the Fermi level it is lowest (0.23) at +0.35 eV."]}, "run_times": {"this_property": ["Our DFT code, r²SCAN single point with density of states (7 atoms, 10×10×10 k-mesh, 18×18×18 k-mesh for the density of states): 57 s on 16 vCPUs (AMD EPYC)."]}}